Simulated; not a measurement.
{"formula": "NbV5Ga6", "space_group": "P2/m", "property": "plasma frequency and Fermi velocity", "method": {"name": "r²SCAN", "program": "The DFT code and BoltzTraP2 26.3.1", "known_error": "In our tests on 28 metals, its plasma frequencies missed the measured ones by 13% in the median and were mostly too high, most of all in the magnets Fe and FeSn, at 1.7 and 2.6 times the measured."}, "notes": ["BoltzTraP2 interpolated the bands from 3384 irreducible k-points. The sums over the Fermi surface are at 300 K, without spin–orbit coupling. The plasma frequency is Drude's, unscreened. All electrons are taken to have one mean free path λ, which isn't calculated. Correlations that make electrons heavier are left out.", "These are the figures of the magnetic order that is given, and can change much with that order.", "The remaining notes are on the crystal's structure and ground state.", "r²SCAN can give a metal moments that are too large, or that the real one lacks, and can choose the wrong order.", "r²SCAN's large moments on V made several metals' volumes over 5% too large in our tests."], "structure": {"cell": {"a": 4.783, "b": 5.486, "c": 6.733, "beta": 90.54}, "sites": [["Nb", "1a", 0, 0, 0], ["V", "1b", 0, 0.5, 0], ["V", "2m", 0.3397, 0, 0.333], ["V", "2n", 0.3244, 0.5, 0.3296], ["Ga", "2j", 0.5, 0.2569, 0], ["Ga", "4o", 0.171, 0.2527, 0.662]], "relaxed_in": "r²SCAN", "starting_structure": "a calculated one from the Alexandria database"}, "values": {"plasma_frequency_eV": 3.53, "rms_fermi_velocity_1e5_m_per_s": 3.74, "resistivity_times_mean_free_path_1e-16_ohm_m2": 16.2, "lowest_plasma_frequency_eV": 2.61, "highest_plasma_frequency_eV": 4.31, "resistivity_times_mean_free_path_along_best_axis_1e-16_ohm_m2": 11.0, "resistivity_times_mean_free_path_along_worst_axis_1e-16_ohm_m2": 24.4}, "ground_state": {"method": "r²SCAN", "program": "dft", "energy_above_hull_meV_per_atom": 42, "magnetic_order": "antiferromagnetic"}, "notes_on_the_results": {"notes": ["The plasma frequency is 4.31 eV at 11° from a, 3.47 at 11° from the normal to the ab plane and 2.61 along b, with a root mean square of 3.53. On their own k-mesh, these sums have 0.50 states per eV and atom at the Fermi level.", "The resistivity times λ is 11.0 × 10⁻¹⁶ Ω m² at 9° from a, 19.0 at 9° from the normal to the ab plane and 24.4 along b, with a harmonic mean of 16.2."]}, "run_times": {"this_property": ["r²SCAN single point with band energies, 18 runs (24 atoms, 270 k-points, spin-polarised): from 80 s (bands at 423 k-points) to 7.4 min (bands at 320 k-points) on 16 vCPUs, summing to 51 min.", "BoltzTraP2, band interpolation and Boltzmann transport, 4 runs (24 atoms): from 4 s (30 bands, 64 irreducible k-points) to 14 s (32 bands, 1,199 irreducible k-points) on 4 vCPUs (Intel Xeon), summing to 29 s.", "BoltzTraP2, band interpolation and Boltzmann transport (24 atoms, 32 bands, 3,384 irreducible k-points): 38 s on 32 vCPUs (Intel Xeon).", "Together these used 14 vCPU-hours."]}}